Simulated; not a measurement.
{"formula": "Sc4Pt", "space_group": "I4/m", "property": "a calculation that gave no result", "of": {"calculation": "the spins' linear response", "settings": {"transition": "Néel", "functional": "r2SCAN"}}, "method": {"name": "the spins' linear response, for the crystal as relaxed in r²SCAN", "program": "dft"}, "caution": "The crystal's structure or ground state is in some doubt; see the notes after the results.", "structure": {"cell": {"a": 8.059, "c": 3.377}, "sites": [["Sc", "8h", 0.2332, 0.4208, 0], ["Pt", "2a", 0, 0, 0]], "relaxed_in": "r²SCAN", "starting_structure": "a calculated one from the Alexandria database"}, "ground_state": {"method": "r²SCAN", "program": "dft", "energy_above_hull_meV_per_atom": 77, "magnetic_order": "antiferromagnetic"}, "notes_on_the_results": {"notes": ["The calculation in r²SCAN gave no ordering temperature. The response couldn't be completed, as happens where a moment dies on the finer mesh or the state is unstable, so there are no values.", "The remaining notes are on the crystal's structure and ground state.", "DFT often gives a metal weak moments that the real one lacks, so this one's may not be real."]}, "run_times": {"this_calculation": ["r²SCAN single point (10 atoms, 72 k-points, spin-polarised, light settings): 13 s on 4 vCPUs (AMD EPYC).", "r²SCAN single point with exchange couplings, stopped by an error (10 atoms, 500 k-points, spin-polarised): 81 s on 16 vCPUs (AMD EPYC).", "Together these used 22 vCPU-minutes."]}}